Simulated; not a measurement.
{"material": "amorphous Bi₆₁Al₃₂Ge₇ oxide", "nominal_atomic_percent": {"Al": 12.62, "Bi": 24.06, "Ge": 2.76, "O": 60.55}, "how_its_cells_were_made": "The learned potential PET-MAD-S 1.6 cooled 6 melts of about 100 atoms (starting temperature 3500 to 4100 K) at 78 to 90 K/ps, with its pressure corrected to DFT's, to 45% of their starting temperature, and then to 300 K in a few ps. VASP, in r²SCAN+rVV10 without spin, then relaxed each glass's atoms and volume at 0 K. Springs kept the hot anions from pairing. So fast a quench leaves more disorder than a real glass has, and the composition may really crystallise or unmix.", "cell": "Number 3 of 6. One cell's values scatter about the glass's.", "atoms_in_the_cell": {"Al": 13, "Bi": 25, "Ge": 2, "O": 61}, "structure": {"method": "A learned potential's quench, last relaxed in r²SCAN+rVV10 by our DFT code.", "cubic_cell_side_angstrom": 11.698, "positions_angstrom": {"Al": [[4.16, 2.05, 5.96], [1.69, 3.82, 11.65], [6.39, 5.11, 10.02], [2.65, 6.9, 10.41], [4.31, 4.73, 4.33], [10.86, 9.02, 7.55], [7.56, 0.66, 9.4], [7.01, 5.63, 3.8], [1.61, 5.12, 2.89], [4.49, 0.58, 8.36], [0.02, 10.91, 2.61], [8.6, 10.39, 7.59], [10.46, 0.25, 9.32]], "Bi": [[0.69, 6.31, 7.84], [0.8, 8.14, 4.44], [1.33, 3.3, 5.87], [5.28, 1.27, 11.2], [8.9, 6.34, 8.56], [8.24, 6.9, 0.95], [6.85, 3.59, 6.35], [4.38, 8.09, 3.95], [5.72, 10.91, 5.36], [3.39, 3.91, 8.92], [2.92, 1.56, 2.87], [8.66, 8.71, 4.77], [2.56, 9.29, 0.81], [8.71, 11.15, 0.7], [1.64, 0.71, 10.69], [11.07, 8.84, 11.06], [4.59, 5.28, 1.17], [10.06, 3.19, 7.96], [10.48, 5.44, 4.61], [11.35, 2.26, 2.17], [3.23, 9.14, 7.31], [6.95, 2.68, 2.54], [9.33, 0.97, 5.15], [5.82, 8.63, 10.43], [5.78, 6.92, 7.08]], "Ge": [[5.09, 11.07, 1.97], [10.45, 5.25, 11.36]], "O": [[2.53, 2.63, 10.52], [2.44, 5.15, 10.56], [10.77, 7.96, 8.95], [1.17, 2.07, 0.76], [0.25, 1.15, 9.2], [3.89, 7.34, 6.3], [2.66, 8.33, 2.63], [7.76, 4.54, 9.06], [10.56, 7.45, 5.16], [3.74, 9.69, 5.17], [0.25, 6.25, 3.1], [5.62, 5.79, 4.84], [9.1, 1.24, 8.83], [0.7, 8.64, 6.79], [9.58, 5.2, 6.93], [10.48, 5.29, 9.59], [3.96, 3.76, 5.7], [5.69, 9.79, 2.96], [11.06, 2.65, 6.14], [6.6, 5.79, 2.11], [3.53, 1.81, 7.59], [8.55, 2.43, 6.53], [11.66, 4.17, 0.17], [4.79, 10.96, 7.28], [2.43, 7.2, 8.69], [5.46, 1.08, 2.31], [8.91, 4.89, 0.43], [5.21, 5.6, 8.78], [5.89, 1.8, 5.95], [0.86, 0.73, 3.14], [3.32, 11.28, 2.06], [4.92, 3.79, 2.89], [1.54, 4.22, 7.95], [3.44, 1.01, 4.79], [5.52, 4.17, 11.27], [7.0, 6.71, 10.77], [1.47, 7.79, 11.36], [9.14, 8.8, 6.92], [7.43, 0.99, 11.13], [7.89, 1.22, 3.7], [11.35, 9.8, 3.89], [5.5, 10.86, 0.28], [5.95, 1.35, 9.04], [10.3, 0.14, 2.07], [0.94, 3.56, 3.52], [7.5, 3.97, 4.25], [5.16, 8.48, 8.45], [3.04, 5.72, 3.72], [10.2, 11.38, 10.94], [7.59, 10.66, 8.96], [2.41, 4.49, 1.42], [8.3, 6.71, 4.16], [4.17, 7.52, 11.14], [6.55, 8.82, 5.58], [10.46, 6.93, 0.19], [10.36, 10.66, 8.07], [0.66, 5.34, 5.72], [0.62, 10.04, 1.21], [8.14, 11.21, 6.11], [8.97, 9.08, 0.18], [3.75, 0.12, 9.89]]}}, "density": {"method": "The volume that VASP's r²SCAN+rVV10 gave after the learned potential's quench.", "known_error": "It was 4% from the measured density (root mean square) in 45 oxide glasses and dense films.", "g_per_cm3": 6.95}, "thermal_conductivity": {"method": "Calculated by the harmonic theory of Allen and Feldman, in r²SCAN+rVV10 without spin, by our plane-wave PAW DFT code. That relaxed the cell's atoms again at its volume, to 0.003 eV/Å, and found its force constants by perturbation theory, at 500 eV and Γ. They were interpolated to 4×4×4 wavevectors, with the long-ranged forces of the Born charges. A mode's diffusivity sums its couplings to the others by the heat flux, and we gave that sum's delta function a Gaussian's standard deviation of 0.96 meV, which is four spacings of the lower half of the modes. The modes have Bose–Einstein statistics, and the structure is frozen at every temperature. Anharmonicity, the long free paths of sound waves, any electrons' heat and a film's interfaces are left out.", "known_error": "It usually reads low, and it failed its check on films. For about 55 bulk oxide glasses at room temperature, it gave a median 0.8 of the measured value, and 0.65 to 1.1 for eight in ten. About a quarter of those were measured as diffusivities, which we multiplied by our own heat capacities. For 19 oxide and nitride films the median was 0.8 too, but that range was 0.5 to 1.6, and it predicted the changes between one laboratory's films no better than assuming none. In–Zn and In–Ga–Zn oxides read 0.45 to 0.75, and no oxide of Hf or Zr could be checked. Other temperatures are nearly unchecked, and the cold values can be much lower still, as Si₃N₄'s was at 100 K.", "at_300_k_w_per_m_k": 0.522, "along_x_y_and_z_at_300_k_w_per_m_k": [0.533, 0.496, 0.537], "by_temperature_w_per_m_k": {"100 K": 0.286, "150 K": 0.379, "200 K": 0.444, "250 K": 0.49, "300 K": 0.522, "400 K": 0.562, "500 K": 0.584, "600 K": 0.598}}, "dielectric_response": {"method": "Perturbation theory in r²SCAN+rVV10 by our DFT code, on a shifted 2×2×2 mesh, with the ions' part from the harmonic modes at Γ. One soft mode can dominate that part in a cell.", "known_error": "These weren't themselves checked against measurements. In 356 oxide cells both constants were a median 2% above those of a method in VASP, whose static constant erred by about 25% against measured oxides. That one was 1.6 to 1.8 times too high for five of nine films with much La or Zr, and only 0.4 to 0.6 of the four highest measured constants, those of Nb₂O₅, SrTa₂O₆, LaLuO₃ and a bismuth borate.", "electronic_dielectric_constant": 4.36, "static_dielectric_constant": 18.9, "mean_born_charges_e": {"Al": 2.77, "Bi": 3.85, "Ge": 3.4, "O": -2.28}}, "run_times": ["r²SCAN+rVV10 relaxation, perturbation theory with a field and Allen–Feldman sums in our DFT code (101 atoms): 636 s on 16 vCPUs (AMD EPYC)."]}